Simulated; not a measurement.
{"formula": "PdF2", "space_group": "Pa-3", "property": "relaxed structure and formation energy", "method": {"name": "r²SCAN", "program": "dft", "known_error": "On oxides and halides in our tests, it missed measured formation enthalpies by 0.07 eV per atom and volumes by 1% on average. Its competing phases and elements may have used any of our builds. Put on one zero, their energies agreed within 0.13 meV per atom in nine of ten, but about one magnetic run in fifty ended in another state."}, "notes": ["A learned potential took the relaxation's first steps, and DFT finished it. No distortion of lower symmetry was looked for, except any that an order of spins or orbitals brings, so the crystal may be unstable against one.", "The hull is built from a list of measured and predicted phases of these elements, in the same method. Most of those were relaxed by a learned potential and then loosely by DFT, which in a few left the potential's cell as it was.", "In our tests the cohesive energies of 22 transition metals missed by 0.4 eV per atom on average, and a compound carries its elements' errors in proportion.", "The measured crystal that matches it was made under high pressure, and may be only metastable at normal pressure.", "The formation energy is relative to fcc Pd (ferromagnetic in r²SCAN, unlike the real metal; the moments lower that metal by about 10 meV per Pd atom) and F₂ molecules.", "r²SCAN can choose the wrong magnetic order, or give one to a crystal that really has none."], "caution": "Some of these results are doubtful; see the notes after them.", "values": {"formation_energy_eV_per_atom": -1.413, "energy_above_hull_meV_per_atom": 0, "cohesive_energy_eV_per_atom": 3.37, "band_gap_eV": 1.22, "gap_is_direct": false, "least_direct_gap_eV": 1.43, "density_g_per_cm3": 6.33, "volume_Å3_per_atom": 12.63, "magnetic_order": "antiferromagnetic", "kind_of_order_is_decided_in_this_method": true, "net_moment_μB_per_formula_unit": 0.0, "dimensions_of_bonding": 3, "is_polar": false, "nearest_neighbours_Å": {"Pd–F": 2.18}, "neighbours": {"Pd": "6 F at 2.18 Å [PdF₆ octahedron, angles 82 to 98°]", "F": "3 Pd at 2.18 Å"}, "shortest_distances_of_other_pairs_Å": {"Pd–Pd": 3.77}, "lowest_mixture_of_other_formulas": [{"formula": "PdF3", "space_group": "R-3", "share_of_atoms": 0.889, "formation_energy_eV_per_atom": -1.483, "structure_is_from": "our own calculations"}, {"formula": "Pd", "share_of_atoms": 0.111}], "energy_above_that_mixture_meV_per_atom": -95}, "measured": ["Measured at an unlisted temperature: a = 5.329 Å (Tressaud et al., Materials Research Bulletin, 1981; COD 1008246). That crystal was made under high pressure. The relaxed volume is 0.1% larger. In the measured cell, the relaxed fractional coordinates put every atom within 0.01 Å of its measured place.", "The measured magnetic order is antiferromagnetic, on a precipitate, at low temperature (Mazej et al., Journal of Fluorine Chemistry, 2001).", "The measured Néel temperature is about 180 K, on a precipitate (Mazej et al., Journal of Fluorine Chemistry, 2001).", "A real order can be non-collinear, or repeat over a longer distance than any of the few arrangements that are calculated.", "Measured on PdF2 (phase not stated): cohesive energy 3.46 eV per atom (heats of formation).", "Measured on PdF2 (phase not stated): density 5.76 g/cm³.", "Measured on PdF2 (tetragonal, P42/mnm): density 5.76 g/cm³ (298 K).", "Measured: formation enthalpy -495 kJ/mol, or -1.71 eV/atom (cubic (fluorite-type)).", "Measured: formation enthalpy -495 kJ/mol (cubic (fluorite-type)).", "Measured on PdF2 (P42/mnm): volume 13.64 Å³/atom (diffraction).", "Measured on PdF2 (P42/mnm): volume 13.87 Å³/atom (diffraction)."], "structure": {"cell": {"a": 5.331}, "sites": [["Pd", "4a", 0, 0, 0], ["F", "8c", 0.3432, 0.3432, 0.3432]], "relaxed_in": "r²SCAN", "before_relaxation": {"source": "a measured one from the Crystallography Open Database", "space_group": "Pa-3", "cell": {"a": 5.329}, "sites": [["Pd", "4a", 0, 0, 0], ["F", "8c", 0.344, 0.344, 0.344]]}}, "notes_on_the_results": {"notes": ["Through its 6 F, Pd shares corners with 12 Pd (Pd–F–Pd 120°).", "Another structure of this formula, a measured one (COD 2310524) in space group P4_2/mnm, lies 3 meV per atom above the crystal, which counts as a tie, and its volume is about 11% larger.", "The relaxed crystal is itself among the listed phases, one from the Materials Project, and the Materials Project or the COD lists a sample in its space group.", "In its magnetic order, a distortion strains the crystal by up to 1.8% and shifts atoms by up to 0.03 Å, which is averaged out in the structure that is given.", "The band gap is indirect, from Γ to X. The least direct gap lies at a point near k = (0.3, 0, 0.05). Here k is in the reciprocal axes of the conventional cell.", "Without a U, the gap in r²SCAN of a compound with moments on an open d shell can be several times too narrow."]}, "run_times": {"relaxation_and_ground_state": ["The learned potential PET-MAD, first guess at the structure, which DFT may not use (12 atoms): 21 s on 4 vCPUs (Intel Xeon).", "r²SCAN single point, 7 runs (12 atoms): from 5 s (128 k-points, light settings) to 13 s (128 k-points, spin-polarised, light settings) on 4 vCPUs (AMD EPYC), summing to 64 s.", "r²SCAN single point, 6 runs (spin-polarised): from 7 s (24 atoms, 4×4×4 k-mesh, light settings) to 26 s (24 atoms, 128 k-points) on 16 vCPUs (AMD EPYC), summing to 79 s.", "r²SCAN relaxation, 3 runs (spin-polarised): from 8 s (12 atoms, 128 k-points, 6 steps) to 14 s (24 atoms, 36 k-points, 5 steps) on 16 vCPUs (AMD EPYC), summing to 30 s.", "r²SCAN single point with band energies, 4 runs (12 atoms, 256 k-points, spin-polarised): from 12 s (bands at 11 k-points) to 17 s (bands at 129 k-points) on 16 vCPUs (AMD EPYC), summing to 55 s.", "Together these used 49 vCPU-minutes."]}}